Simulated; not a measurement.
{"formula": "Cs3GeTe3", "space_group": "C2/c", "property": "electric field gradients and quadrupole couplings", "method": {"name": "r²SCAN+rVV10", "program": "dft", "known_error": "In our tests on 74 crystals, 83 quadrupole couplings of various elements lay typically 10% from the measured ones, and within 25% four times in five, though small ones can be far off."}, "notes": ["The gradients are for atoms at rest. Vzz is the tensor's principal value of largest size. A coupling is the size of eQVzz/h, for the isotope's tabulated quadrupole moment Q (Stone, IAEA, INDC(NDS)-0833, 2021). A site's number counts its element's sites in the structure's order.", "Spin–orbit coupling is left out, which can move the gradients at and beside Te. In our tests it moved some heavy elements' by next to nothing, and Bi's in Bi₂Se₃ by over half.", "The remaining notes are on the crystal's structure and ground state.", "The gap in r²SCAN+rVV10 is typically 20 to 30% too narrow, by our tests."], "caution": "Some of these results are doubtful; see the notes after them.", "values": {"sites": {"Cs1": {"Vzz_1e21_V_per_m2": -4.18, "asymmetry": 0.68, "Vzz_axis": "at 72° to its shortest bond (to Te)", "isotope": "133Cs", "quadrupole_coupling_size_MHz": 0.347, "highest_NQR_line_MHz": 0.071}, "Cs2": {"Vzz_1e21_V_per_m2": -12.3, "asymmetry": 0.09, "Vzz_axis": "at 19° to its shortest bond (to Te)", "isotope": "133Cs", "quadrupole_coupling_size_MHz": 1.02, "highest_NQR_line_MHz": 0.218}, "Cs3": {"Vzz_1e21_V_per_m2": -5.36, "asymmetry": 0.49, "Vzz_axis": "at 30° to its shortest bond (to Te)", "isotope": "133Cs", "quadrupole_coupling_size_MHz": 0.445, "highest_NQR_line_MHz": 0.093}, "Cs4": {"Vzz_1e21_V_per_m2": -7.39, "asymmetry": 0.84, "Vzz_axis": "at 40° to its shortest bond (to Te)", "isotope": "133Cs", "quadrupole_coupling_size_MHz": 0.613, "highest_NQR_line_MHz": 0.121}, "Ge": {"Vzz_1e21_V_per_m2": -2.38, "asymmetry": 0.65, "isotope": "73Ge", "quadrupole_coupling_size_MHz": 11.3, "highest_NQR_line_MHz": 1.81}, "Te1": {"Vzz_1e21_V_per_m2": 55.1, "asymmetry": 0.08}, "Te2": {"Vzz_1e21_V_per_m2": 55.0, "asymmetry": 0.09}, "Te3": {"Vzz_1e21_V_per_m2": 58.0, "asymmetry": 0.09}}}, "structure": {"cell": {"a": 17.091, "b": 14.255, "c": 10.082, "beta": 97.01}, "sites": [["Cs", "4e", 0, 0.0823, 0.25], ["Cs", "4e", 0, 0.3915, 0.25], ["Cs", "8f", 0.0912, 0.3169, 0.6281], ["Cs", "8f", 0.2094, 0.0318, 0.6754], ["Ge", "8f", 0.1825, 0.2583, 0.0421], ["Te", "8f", 0.0832, 0.1398, 0.9223], ["Te", "8f", 0.1284, 0.4267, 0.9832], ["Te", "8f", 0.1903, 0.2305, 0.2998]], "relaxed_in": "r²SCAN+rVV10", "starting_structure": "a measured one from the Crystallography Open Database"}, "ground_state": {"method": "r²SCAN+rVV10", "program": "dft", "energy_above_hull_meV_per_atom": 0, "magnetic_order": "none"}, "notes_on_the_results": {"notes": ["Where the asymmetry is near 1, Vzz's sign and axis say little.", "The remaining notes are on the crystal's structure and ground state.", "Learned potentials relaxed some other structures of this formula and put them higher, and DFT didn't calculate them, so one may still be lower."]}, "run_times": {"this_property": ["r²SCAN+rVV10 single point with electric field gradients (28 atoms, 36 k-points): 33 s on 16 vCPUs (AMD EPYC)."]}}